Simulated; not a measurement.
{"formula": "CuIn3P2Te2", "space_group": "P-4m2", "property": "point defect", "of": {"defect": "Te on P's site"}, "method": {"name": "r²SCAN+rVV10 supercell at one k-point, searched from several starting structures in PBEsol, corrected for its size, and set against HSE06's band edges", "program": "VASP 6.6.1, with our DFT code for the band edges and the permittivity, and pydefect 0.10.1 for the correction", "known_error": "This sort of defect wasn't checked systematically, but donors' levels deeper than 0.1 eV were 0.4 eV from measured ones on average, and anion vacancies' 0.6 eV; formation energies were 0.5 eV off for Schottky and Frenkel pairs, nearly all in halides, and a like calculation of neutral oxygen vacancies was 0.8 eV off."}, "notes": ["Charges from +1 to −1 were calculated, in a supercell of 48 atoms whose images lie 9.5 Å apart. There, at one mean-value k-point, away from Γ, VASP relaxed eleven defect structures with PBEsol, and then, with r²SCAN+rVV10, the best at each charge that the defect held. A relaxation stops, often at its first step in the second functional, once it is predicted to gain under 4 meV more in the first or 8 meV in the second, and that gain is counted. One that runs out of steps may have up to 50 meV left. The size correction (after Kumagai and Oba) uses a static permittivity of 12.0 to 12.2 by axis, from our DFT code's perturbation theory with r²SCAN. That functional gives this crystal a direct gap of only 0.32 eV, so the permittivity is a rough one, from a coarse k-mesh that avoids the points of high symmetry.", "Only the nearest neighbours are listed, so longer bonds may be left out.", "The remaining notes are on the crystal's structure and ground state.", "The ground state's two gaps alone don't show whether spin–orbit coupling has inverted the bands.", "r²SCAN+rVV10 puts Cu's and Ag's filled d levels too high, so such a compound's gap is typically 0.6 to 1.1 eV too narrow, and can close.", "With spin–orbit coupling a gap in r²SCAN+rVV10 is usually too narrow, unless the bands are inverted, so it needn't be nearer the real one than the gap without."], "caution": "Some of these results are doubtful; see the notes after them.", "structure": {"cell": {"a": 4.262, "c": 12.137}, "sites": [["Cu", "1a", 0, 0, 0], ["In", "1d", 0, 0, 0.5], ["In", "2f", 0.5, 0.5, 0.2639], ["P", "2g", 0, 0.5, 0.3817], ["Te", "2g", 0, 0.5, 0.8845]], "relaxed_in": "r²SCAN+rVV10", "starting_structure": "a calculated one, made by putting other elements into a structure from the Materials Project or the Crystallography Open Database and relaxing it with the learned potential PET-OMat"}, "values": {"host_band_gap_eV": 0.8, "stable_charges": [1, 0], "transition_levels": [{"charges": "+1/0", "above_valence_band_eV": 0.8, "below_conduction_band_eV": 0.01, "kind": "shallow donor"}], "formation_energy_with_fermi_level_at_valence_band_top_eV": {"+1": 0.04, "0": 0.84}, "formation_energy_with_fermi_level_in_mid_gap_eV": 0.44, "growth_for_these_energies": {"favours_the_defect": "most", "chemical_potentials_from_elements_at_0_K_eV": {"Te": -0.4, "P": -0.22}, "in_equilibrium_with": ["the phases into which the crystal would decompose, in its place", "solid InP from the Materials Project", "solid InTe (structure by analogy)"]}}, "ground_state": {"method": "r²SCAN+rVV10", "program": "our DFT code", "energy_above_hull_meV_per_atom": 12, "magnetic_order": "none"}, "notes_on_the_results": {"notes": ["Aligned by the mean electrostatic potential, HSE06's valence-band top lies 0.38 eV below r²SCAN+rVV10's, and its conduction-band bottom 0.11 eV above r²SCAN+rVV10's, whose gap is 0.31 eV with the supercell's settings. These values leave out spin–orbit coupling, which narrows the ground state's gap by 0.12 eV. Unless it is said below, a deep level stays put while those edges move, so its depth changes by that edge's shift.", "The level (+1/0) is shallow: no deeper state of its electron was found by a search that began in PBEsol, and a hydrogen-like model with a calculated band mass of 0.084 free-electron masses binds it by under 0.01 eV.", "At a charge of +1, it has 4 In at 2.88 Å, where P had 4 In at 2.57 Å.", "These energies put the crystal 12 meV per atom above its competing phases of other formulas, which is within the functional's error, so it is taken as level with them, which narrows the chemical potentials' range or fixes them.", "At a charge of −1 the extra electrons spread widely from each of the search's usual starting structures that settled in PBEsol, whose conduction band lies too low. So four distorted starting structures were relaxed again at a k-point where that band lies 0.49 eV higher. The lowest structure that kept those electrons localised was relaxed in r²SCAN+rVV10 at the usual k-point, and kept them there too.", "With the Fermi level at the valence-band top, the formation energy is 2.64 eV at a charge of −1. By these runs that charge is never stable, and in a larger cell the defect may not keep it."]}, "run_times": {"this_property": ["Our DFT code, r²SCAN single point, 2 runs (8 atoms): 10 s (50 k-points) and 14 s (243 k-points) on 4 vCPUs (AMD EPYC).", "Our DFT code, r²SCAN single point with band energies, 4 runs (8 atoms): from 10 s (147 k-points, bands at 4 k-points) to 25 s (100 k-points, bands at 78 k-points) on 4 vCPUs (AMD EPYC), summing to 58 s.", "Our DFT code, HSE06 single point with band energies (8 atoms, 147 k-points, bands at 3 k-points): 2.2 min on 16 vCPUs (AMD EPYC).", "Our DFT code, HSE06 single point (8 atoms, 147 k-points): 69 s on 16 vCPUs (AMD EPYC).", "Our DFT code, r²SCAN DFPT permittivity and Born charges with their ground state (8 atoms, 36 k-points): 4.1 min on 4 vCPUs (AMD EPYC).", "Our DFT code, r²SCAN DFPT Γ-point phonons with their ground state (8 atoms, 36 k-points): 12 min on 4 vCPUs (AMD EPYC).", "pydefect, finite-size charge corrections, 11 runs: 2 to 3 s each on 4 vCPUs, summing to 28 s.", "Its runs, timed or not, include those on the perfect crystal, and any on an element, but not those behind its hull of competing phases."]}}